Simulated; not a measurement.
{"formula": "Ir4ZnAl3", "space_group": "R-3m", "property": "orbital make-up of the electronic states", "method": {"name": "r²SCAN, with Löwdin's projections of the states", "program": "our DFT code", "known_error": "In our tests on 61 crystals, our DFT code and VASP agreed within 0.05 eV on a centre and 1 point on a share nine times in ten, but another choice of orbitals often changes a share by 10 to 60% of itself, and typically moves a centre by 0.1 eV, or by 0.3 for an early metal's d and 0.7 for a metal's p."}, "notes": ["Our DFT code projects the states on free atoms' orbitals, made orthogonal by Löwdin's method, and our own script averages over energy, so counts and shares are approximate.", "A shell's centre is the mean energy of the middle 80% of its filled states, over all its element's atoms, and its marks are the means around their 10% and 90% points. Its count includes its share of the bonds, so a formally empty shell has one too.", "In our tests against measurement (in arXiv:1505.05245 and arXiv:2007.11150), r²SCAN put the d states of Zn and Cd 1.6 to 3.2 eV too high.", "Energies are from the Fermi level, and states are counted down to −12 eV, or −17 for Zn 3d and Al 3p. A shell may have gaps between its marks, so its centre is a mean and needn't be a level. Weight in a distant band can pull a mark far out, and the centre too.", "Densities of states are of both spins, and are converged to about 5%, except beside narrow peaks and in dips. Those at the Fermi level are averaged over about 0.1 eV, so beside a steep edge they take in its tail.", "The rest of the states lies in shells that aren't named, such as most elements' outer s, or in no orbital, as between the atoms. Most metals' empty p shells aren't projected on, so their neighbours' counts and shares take in part of that weight.", "These states are calculated without spin–orbit coupling, which would split Ir 5d."], "values": {"filled_shells": {"Ir 5d": {"electrons_per_atom": 8.2, "centre_eV": -3.36, "lower_mark_eV": -6.3, "upper_mark_eV": -1.4}, "Zn 3d": {"electrons_per_atom": 10.0, "centre_eV": -7.43, "lower_mark_eV": -7.9, "upper_mark_eV": -5.8}, "Al 3p": {"electrons_per_atom": 2.3, "centre_eV": -5.01, "lower_mark_eV": -8.8, "upper_mark_eV": -1.7}}, "states_at_the_fermi_level_per_eV_per_atom": 0.13, "mean_states_per_eV_per_atom_in_ranges_from_the_fermi_level": {"−1.5 to 0 eV": 0.39, "−0.3 to 0 eV": 0.15, "0 to 0.3 eV": 0.12, "0 to 1.5 eV": 0.3}, "shares_at_the_fermi_level_percent": {"Ir 5d": 60, "Al 3p": 21, "Zn 3d": 1, "the rest": 18}, "states_at_the_fermi_level_per_eV_per_atom_of_its_element": {"Ir 5d": 0.16, "Zn 3d": 0.012, "Al 3p": 0.074}}, "structure": {"cell": {"a": 4.231, "c": 20.747}, "sites": [["Ir", "6c", 0, 0, 0.1265], ["Ir", "6c", 0, 0, 0.3766], ["Zn", "3a", 0, 0, 0], ["Al", "3b", 0, 0, 0.5], ["Al", "6c", 0, 0, 0.2512]], "relaxed_in": "r²SCAN", "starting_structure": "a guess, made by putting other elements into another crystal's structure, and relaxing or resizing it with learned potentials"}, "ground_state": {"method": "r²SCAN", "program": "our DFT code", "energy_above_hull_meV_per_atom": 0, "magnetic_order": "none"}, "notes_on_the_results": {"notes": ["Within 1.5 eV of the Fermi level the density of states, per eV and atom and averaged over about 0.1 eV, is highest (0.84) at the lower end of that range. Within 1.5 eV of the Fermi level it is lowest (0.10) at +0.45 eV."]}, "run_times": {"this_property": ["Our DFT code, r²SCAN single point with density of states (8 atoms, 10×10×10 k-mesh, 18×18×18 k-mesh for the density of states): 21 s on 16 vCPUs (AMD EPYC)."]}}